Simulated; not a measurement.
{"formula": "GaTe", "space_group": "C2/m", "property": "the band gap in LAK, TASK, mTASK or HLE17, semilocal stand-ins for a hybrid", "method": {"name": "a meta-GGA made for gaps, starting from the crystal as relaxed in r²SCAN+rVV10", "program": "VASP 6.6.1", "settings": {"functional": "mTASK"}, "run_in": "mTASK", "in_general": "Each meta-GGA is self-consistent on the ground state's structure and magnetic order, without spin–orbit coupling. Against measured gaps, our mean signed errors for s–p semiconductors and for insulators over 4.5 eV were: TASK +0.1 and −0.5 eV, mTASK +0.4 and +0.5, LAK −0.2 and −2.4, HLE17 −0.3 and −1.7, and r²SCAN −0.6 and −2.5. All were low for oxides with empty d shells, and TASK averaged −0.7 in oxides and fluorides. VASP gives the levels, and our own scripts find the band edges. Any check in GPAW calls Libxc through a wrapper of our own for LAK and HLE17, and makes some of its PAW files afresh."}, "values": {"band_gap_in_mTASK_in_eV": 1.91, "excess_of_the_least_direct_gap_over_the_band_gap_in_mTASK_in_eV": 0.02}, "structure": {"cell": {"a": 17.595, "b": 4.084, "c": 10.542, "beta": 105.27}, "sites": [["Ga", "4i", 0.0629, 0, 0.0825], ["Ga", "4i", 0.2604, 0, 0.6987], ["Ga", "4i", 0.3623, 0, 0.5829], ["Te", "4i", 0.0409, 0, 0.3254], ["Te", "4i", 0.3395, 0, 0.3248], ["Te", "4i", 0.345, 0, 0.9481]], "relaxed_in": "r²SCAN+rVV10", "starting_structure": "a measured one from the Crystallography Open Database"}, "notes_on_the_results": {"notes": ["Band gap in mTASK, by VASP, on the structure that r²SCAN+rVV10 gave: 1.91 eV, indirect, from the zone-boundary point k = (1, 0, −0.5) to a point near k = (1, 0, −0.33). At their nearest, the two edges' k-points lie 0.10 Å⁻¹ apart. The least direct gap is 1.93 eV, at a point near k = (1, 0, −0.39). Here k is in the reciprocal axes of the conventional cell.", "Band gap in r²SCAN+rVV10 itself, by our DFT code in the ground state: 1.31 eV, indirect, from the zone-boundary point k = (1, 0, −0.5) to a point near k = (0.95, 0, −0.29)."]}, "run_times": {"this_calculation": ["VASP, mTASK ground state and band-edge search (12 atoms, 36 k-points): 6.3 min on 16 vCPUs (AMD EPYC)."]}}